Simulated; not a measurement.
{"formula": "Ca2AuGa", "space_group": "Amm2", "property": "Bader charges", "method": {"name": "r²SCAN, with Bader's analysis of the density", "program": "our DFT code", "known_error": "In our tests on over 100 crystals, our DFT code's and VASP's mean charges of an element differed by 0.01 e in the median, and by about 0.3 e at most, in perchlorates, where our DFT code's match a calculation with all the electrons."}, "notes": ["A Bader charge is not an oxidation state: in a salt it's usually smaller, and in an alloy it also counts how the atoms share the space.", "Our own script averages the atoms' charges, and gives any maximum of the density on a bond between two like atoms of a non-metal or metalloid to those atoms.", "Electrons between the atoms, as in an electride, count as an atom's unless the density has a maximum there.", "The values leave out spin–orbit coupling."], "structure": {"cell": {"a": 4.513, "b": 4.158, "c": 10.976}, "sites": [["Ca", "2a", 0, 0, 0], ["Ca", "2b", 0.5, 0, 0.2894], ["Au", "2a", 0, 0, 0.7093], ["Ga", "2b", 0.5, 0, 0.5797]], "relaxed_in": "r²SCAN", "starting_structure": "a calculated one from the Open Quantum Materials Database"}, "values": {"mean_charges_e": {"Ca": 1.36, "Au": -1.71, "Ga": -1.01}, "mean_basin_volumes_Å3": {"Ca": 15.7, "Au": 38.5, "Ga": 33.1}}, "ground_state": {"method": "r²SCAN", "program": "our DFT code", "energy_above_hull_meV_per_atom": 46, "magnetic_order": "none"}, "run_times": {"this_property": ["Our DFT code, r²SCAN single point with Bader charges (4 atoms, 2,112 k-points): 25 s on 4 vCPUs (AMD EPYC)."]}}